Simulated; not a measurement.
{"formula": "V2CrPtN", "space_group": "P4/mmm", "property": "magnetic ordering temperature, exchange couplings and magnons", "method": {"name": "r²SCAN linear response, with a classical Monte Carlo", "program": "The DFT code and UppASD 6.0.2"}, "notes": ["The spins are turned slightly, with all the electrons free to relax, and the energy is mapped on E = −Σ J e·e over pairs of unit vectors, so a positive J favours parallel spins.", "The Curie–Weiss temperature is much rougher than an ordering temperature, and can have the wrong sign where couplings compete.", "A coupling's neighbours are the number of such pairs that an atom of its first site has, on average.", "The values leave out spin–orbit coupling.", "The remaining notes are on the crystal's structure and ground state.", "r²SCAN can give a metal moments that are too large, or that the real one lacks, and can choose the wrong order."], "caution": "Some of these results are doubtful; see the notes after them.", "values": {"curie_temperature_K": 494, "mean_field_temperature_K": 743, "curie_weiss_temperature_K": -1000, "model_keeps_the_order": true, "magnon_bandwidth_meV": 344, "mean_spins_with_what_they_induce_μB": {"V": 1.24, "Cr": 2.52}, "chief_couplings": [{"pair": "V–V", "distance_Å": 2.78, "neighbours": 4, "spins": "parallel", "J_meV": -4.2}, {"pair": "V–V", "distance_Å": 3.93, "neighbours": 2, "spins": "parallel", "J_meV": -13.4}, {"pair": "V–V", "distance_Å": 3.93, "neighbours": 2, "spins": "parallel", "J_meV": 13.3}, {"pair": "V–V", "distance_Å": 3.96, "neighbours": 2, "spins": "parallel", "J_meV": -0.35}, {"pair": "V–V", "distance_Å": 4.83, "neighbours": 8, "spins": "parallel", "J_meV": -2.4}, {"pair": "V–Cr", "distance_Å": 2.79, "neighbours": 4, "spins": "opposed", "J_meV": -37.2}, {"pair": "V–Cr", "distance_Å": 4.82, "neighbours": 8, "spins": "opposed", "J_meV": -2.9}, {"pair": "Cr–Cr", "distance_Å": 3.93, "neighbours": 4, "spins": "parallel", "J_meV": 4.5}, {"pair": "Cr–Cr", "distance_Å": 3.96, "neighbours": 2, "spins": "parallel", "J_meV": -38.5}, {"pair": "Cr–Cr", "distance_Å": 5.58, "neighbours": 8, "spins": "parallel", "J_meV": 4.1}]}, "structure": {"cell": {"a": 3.929, "c": 3.957}, "sites": [["V", "2e", 0, 0.5, 0.5], ["Cr", "1a", 0, 0, 0], ["Pt", "1c", 0.5, 0.5, 0], ["N", "1b", 0, 0, 0.5]], "relaxed_in": "r²SCAN", "starting_structure": "a calculated one from the Open Quantum Materials Database"}, "ground_state": {"method": "r²SCAN", "program": "dft", "energy_above_hull_meV_per_atom": 57, "magnetic_order": "ferrimagnetic"}, "notes_on_the_results": {"notes": ["In this calculation it is a metal.", "All of one atom's couplings add up to: V +125, Cr +287 meV. In such a sum each counts as positive where it favours this order. The model fades them out between 12 and 24 Å, and each sum is of the faded ones, though the chief couplings are given whole. In the model, parallel spins lie 219 meV per spin above this order, with the structure held.", "In the model this order is stable against every small turn, so no spiral, canting or other order lies lower.", "Couplings that oppose this order cancel 41% of those that favour it. The Monte Carlo's figure is sensitive to errors in that share.", "The magnons are from linear spin-wave theory without anisotropy, and long waves travel at 60 km/s. The higher magnons would be broadened by the electrons' spin flips.", "The response is on a k-mesh of 1,458 points, with a smearing of 0.1 eV.", "A metal's distant couplings converge slowly. In our test on 142 metals of up to 16 atoms, by the force theorem, a k-mesh 1.5 times as fine, with the couplings faded out by 36 Å, changed the mean-field temperature by a median 1%. It changed those stiffnesses and magnon speeds that we would give as values by a median 3%, and one in ten by over 14%, and it reversed the order's stability against small turns in 9 of the metals."]}, "run_times": {"this_property": ["r²SCAN single point (5 atoms, 250 k-points, spin-polarised, light settings): 5 s on 4 vCPUs (Intel Xeon).", "r²SCAN single point with exchange couplings (5 atoms, 1,458 k-points, spin-polarised): 11 min on 4 vCPUs (Intel Xeon).", "UppASD, classical Heisenberg Monte Carlo temperature scan with the model's ground state and spin waves (3 spins and 4,266 couplings per cell, supercells of some thousands of spins): 9.4 min on 4 vCPUs (AMD EPYC).", "Together these used 80 vCPU-minutes."]}}